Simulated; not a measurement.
{"formula": "HgZnSe2", "space_group": "I-42d", "property": "point defect", "of": {"defect": "Se on Zn's site"}, "method": {"name": "DD-RSH-CAM supercell at one k-point, with the atoms held where r²SCAN+rVV10 left them after a search in PBEsol, and corrected for its size", "program": "VASP 6.6.1, with our DFT code for the band gap and the permittivities, and pydefect 0.10.1 for the correction"}, "notes": ["VASP then ran DD-RSH-CAM on four of the defect's structures and on the perfect cell, with the atoms held. Those are the states that were stable in r²SCAN or might become so, and the hybrid hasn't tested any other charge. The valence-band top is the perfect cell's highest level, moved by r²SCAN's step from its k-point to the true top, and the gap of 1.4 eV is DD-RSH-CAM's by our DFT code. These values leave out spin–orbit coupling, which narrows the ground state's gap by 0.08 eV. DD-RSH-CAM's share of exact exchange falls from 100% at short range to 11% at long range, which is the inverse of the crystal's electronic permittivity, and is half way between at 0.4 Å.", "Only the nearest neighbours are listed, so longer bonds may be left out."], "caution": "Some of these results are doubtful; see the notes after them.", "values": {"host_band_gap_eV": 1.36, "stable_charges": [2, 1, 0], "further_charges_may_be_stable": true, "transition_levels": [{"charges": "+2/+1", "above_valence_band_eV": 0.43, "below_conduction_band_eV": 0.93}, {"charges": "+1/0", "above_valence_band_eV": 0.61, "below_conduction_band_eV": 0.75}]}, "structure": {"cell": {"a": 5.914, "c": 11.631}, "sites": [["Hg", "4a", 0, 0, 0], ["Zn", "4b", 0, 0, 0.5], ["Se", "8d", 0.2815, 0.25, 0.125]], "relaxed_in": "r²SCAN+rVV10", "starting_structure": "a calculated one from the Alexandria database"}, "ground_state": {"method": "r²SCAN+rVV10", "program": "our DFT code", "energy_above_hull_meV_per_atom": 17, "magnetic_order": "none"}, "notes_on_the_results": {"notes": ["Those differ slightly, which adds to the error of any difference between the runs, and can by itself fail a check.", "Charges from +4 to 0 were calculated, in a supercell of 48 atoms whose images lie 11.0 Å apart. There, at one mean-value k-point, away from Γ, VASP relaxed 19 defect structures with PBEsol, and then, with r²SCAN+rVV10, the best at each charge that the defect held. A relaxation stops, often at its first step in the second functional, once it is predicted to gain under 4 meV more in the first or 8 meV in the second, and that gain is counted. One that runs out of steps may have up to 50 meV left. The size correction (after Kumagai and Oba) uses a static permittivity of 14.5 to 17.3 by axis, from our DFT code's perturbation theory with r²SCAN. That functional gives this crystal a direct gap of only 0.48 eV, so the permittivity is a rough one, from a coarse k-mesh that avoids the points of high symmetry.", "As the Fermi level rises through the gap, the defect's charge goes from +2 to +1, then 0. (+2/+1) lies 0.43 eV above the valence-band top and 0.93 eV below the conduction-band bottom. (+1/0) lies 0.61 eV above the valence-band top and 0.75 eV below the conduction-band bottom. No negative state was found to be stable in the gap.", "Counting from the valence-band top, the study from r²SCAN+rVV10's energies, in HSE06's gap of 1.0 eV, has (+2/+1) at 0.21 eV; (+1/0) at 0.42 eV. That puts (+2/+1) 0.79 eV and (+1/0) 0.58 eV below HSE06's conduction-band bottom.", "At a charge of +2, it has 4 Se at 2.52 to 2.60 Å, where Zn had 4 Se at 2.44 Å. At a charge of +1, with one unpaired electron and 83% of the atoms' spin on two Se, it has 4 Se at 2.54 to 3.02 Å, where Zn had 4 Se at 2.44 Å, and lies 0.6 Å off the site. At a charge of 0, it has 3 Se at 2.52 to 2.60 Å, where Zn had 4 Se at 2.44 Å (of which 1 Se is now 3.35 Å away), and lies 1.0 Å off the site.", "No run was made at a negative charge, since the search stops where PBEsol shows no level of the defect's own for more electrons, so such a state isn't ruled out.", "The charge +1 is stable by only 0.09 eV, which is within this method's error, so it may not be stable at all.", "The remaining notes are on the crystal's structure and ground state.", "Only estimates put some other structures of this formula higher, so one may still be lower. They rest partly on a stored DFT result in our DFT code's r²SCAN, shifted by a fit to the scale of our DFT code's r²SCAN+rVV10, and partly on a structure that a learned potential relaxed, and DFT didn't.", "In r²SCAN+rVV10, a gap as narrow as this crystal's is often half the real one, or less."], "on_the_method": {"known_error": "This sort of defect wasn't checked systematically, but donors' levels deeper than 0.1 eV were 0.4 eV from measured ones on average, and anion vacancies' 0.2 eV."}}, "run_times": {"this_property": ["Our DFT code, r²SCAN DFPT permittivity and Born charges with their ground state (8 atoms, 200 k-points, further k-points of its own for the field's response): 44 s on 16 vCPUs (AMD EPYC).", "Our DFT code, RPA@r²SCAN dielectric matrix at one q-point with its ground state (8 atoms, 4 k-points, 848 empty bands, 150 eV screening cutoff): 35 s on 16 vCPUs (Intel Xeon).", "Our DFT code, DD-RSH-CAM single point (8 atoms, 75 k-points): 1.7 min on 16 vCPUs (Intel Xeon).", "Our DFT code, r²SCAN single point, 2 runs (8 atoms): 8 s (75 k-points) and 15 s (200 k-points) on 4 vCPUs (AMD EPYC).", "Our DFT code, r²SCAN single point with band energies, 2 runs (8 atoms, 147 k-points): 8 s (bands at 3 k-points) and 23 s (bands at 70 k-points) on 4 vCPUs (AMD EPYC).", "Our DFT code, HSE06 single point (8 atoms, 75 k-points): 44 s on 16 vCPUs (Intel Xeon).", "Our DFT code, r²SCAN single point with band energies (8 atoms, 5×5×5 k-mesh, bands at 4 k-points): 14 s on 4 vCPUs (Intel Xeon).", "Our DFT code, r²SCAN DFPT permittivity and Born charges with their ground state (8 atoms, 75 k-points): 23 min on 4 vCPUs (Intel Xeon).", "Our DFT code, r²SCAN DFPT Γ-point phonons with their ground state (8 atoms, 75 k-points): 12 min on 16 vCPUs (Intel Xeon).", "pydefect, finite-size charge corrections, 26 runs: 2 to 6 s each on 4 vCPUs (AMD EPYC), summing to 68 s.", "Its runs, timed or not, include those on the perfect crystal, and the semilocal search for the defect's structures."]}}